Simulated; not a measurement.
{"formula": "InGaO3", "space_group": "R-3", "property": "point defect", "of": {"defect": "Cl on O's site"}, "method": {"name": "r²SCAN supercell at one k-point, searched from several starting structures in PBEsol, relaxed in VASP, given its energies by single points in our DFT code, corrected for its size, and set against HSE06's band edges", "program": "VASP 6.6.1 for the supercells' structures, with our DFT code for their energies, our DFT code for the band edges and the permittivity, and pydefect 0.10.1 for the correction", "known_error": "Twenty donors' levels were 0.15 eV from measured ones on average, but the seven deeper than 0.1 eV were 0.4 off and the worst 1.4; formation energies were 0.5 eV off for Schottky and Frenkel pairs, nearly all in halides, and a like calculation of neutral oxygen vacancies was 0.8 eV off. All those tests but the oxygen vacancies' had VASP's energies for the supercells, and not our DFT code's. The cells weren't relaxed again in our DFT code, which would usually change the energies only slightly."}, "notes": ["Charges from +1 to −1 were calculated, in a supercell of 80 atoms whose images lie 10.5 Å apart. There, at one mean-value k-point, away from Γ, VASP relaxed eight defect structures with PBEsol, and then, with r²SCAN, the best at each charge that the defect held. A relaxation stops, often at its first step in the second functional, once it is predicted to gain under 4 meV more in the first or 8 meV in the second, and that gain is counted. One that runs out of steps may have up to 50 meV left. The size correction (after Kumagai and Oba) uses a static permittivity of 12.1 to 16.2 by axis.", "The remaining notes are on the crystal's structure and ground state.", "The gap of an oxide of Zn, Cd, In or tetravalent Sn in r²SCAN is often half the real one."], "caution": "Some of these results are doubtful; see the notes after them.", "structure": {"cell": {"a": 5.226, "c": 14.113}, "sites": [["In", "6c", 0, 0, 0.1382], ["Ga", "6c", 0, 0, 0.3504], ["O", "18f", 0.0223, 0.3797, 0.9216]], "relaxed_in": "r²SCAN", "starting_structure": "a calculated one from the Alexandria database"}, "values": {"host_band_gap_eV": 3.42, "stable_charges": [1, 0], "further_charges_may_be_stable": true, "transition_levels": [{"charges": "+1/0", "above_valence_band_eV": 3.4, "below_conduction_band_eV": 0.02, "kind": "shallow donor"}], "formation_energy_with_fermi_level_at_valence_band_top_eV": {"+1": -0.93, "0": 2.47}, "formation_energy_with_fermi_level_in_mid_gap_eV": 0.78, "growth_for_these_energies": {"favours_the_defect": "most", "chemical_potentials_from_elements_at_0_K_eV": {"Cl": -1.86, "O": -3.0}, "in_equilibrium_with": ["the phases into which the crystal would decompose, in its place", "solid Ga₂O₃ from the Materials Project", "solid In₇Cl₉ from the Materials Project", "solid InOCl from the Materials Project"]}}, "ground_state": {"method": "r²SCAN", "program": "our DFT code", "energy_above_hull_meV_per_atom": 44, "magnetic_order": "none"}, "notes_on_the_results": {"notes": ["Aligned by the mean electrostatic potential, HSE06's valence-band top lies 0.77 eV below r²SCAN's, and its conduction-band bottom 0.21 eV above r²SCAN's, whose gap is 2.44 eV with the supercell's settings. Unless it is said below, a deep level stays put while those edges move, so its depth changes by that edge's shift.", "The formation energies and levels are from single points in our DFT code with r²SCAN, at the same k-point, on the structures that VASP relaxed: the perfect cell's and the defect's at a charge of +1. The elements' energies are our DFT code's too, as the chemical potentials are. The structures, the spins, the orbitals that decide which states count and the band masses are VASP's. So are r²SCAN's own gap and band edges above.", "The level (+1/0) is shallow: no deeper state of its electron was found by a search that began in PBEsol, and a hydrogen-like model with a calculated band mass of 0.22 free-electron masses binds it by roughly 0.017 eV.", "At a charge of +1, it has 2 Ga at 2.26 to 2.44 Å, 2 In at 2.38 to 2.53 Å and 1 O at 2.74 Å, where O had 2 Ga at 1.95 to 2.07 Å, 2 In at 2.11 to 2.27 Å and 1 O at 2.61 Å.", "These energies put the crystal 42 meV per atom above its competing phases of other formulas, so it is taken as level with them, which narrows the chemical potentials' range or fixes them.", "At a charge of −1 the extra electrons spread widely from each of the search's usual starting structures that settled in PBEsol, whose conduction band lies too low. So four distorted starting structures were relaxed again at a k-point where that band lies 1.01 eV higher. None gave a settled structure with those electrons localised in the gap. A DX centre isn't ruled out.", "Cl₂ and O₂ are taken as no richer than at 1000 K and 1 bar, and all else is at 0 K. With the Fermi level less than 0.93 eV above the valence-band top its energy is below zero, so it would form until it had pushed the Fermi level back.", "Only the nearest neighbours are listed, so longer bonds may be left out. HSE06 often makes so wide a gap too narrow, by a few tenths of an eV or, in the widest, by over 2 eV, so levels may lie further from one edge or both than is given, and one just inside the true gap may be missed. The edges' error also passes into the formation energies of charged states, and of those with a shallow or localised carrier.", "The remaining notes are on the crystal's structure and ground state.", "The crystal lies 44 meV per atom above another structure of this formula, a measured one (COD 4031807) in space group P6_3/mmc."]}, "run_times": {"this_property": ["Our DFT code, r²SCAN single point, 3 runs: from 7 s (10 atoms, 98 k-points) to 56 s (80 atoms, 1 k-point) on 4 vCPUs, summing to 84 s.", "Our DFT code, HSE06 single point with band energies (10 atoms, 98 k-points, bands at 3 k-points): 50 s on 16 vCPUs (AMD EPYC).", "Our DFT code, r²SCAN single point with band energies (10 atoms, 196 k-points, bands at 4 k-points): 9 s on 4 vCPUs (AMD EPYC).", "Our DFT code, r²SCAN DFPT Γ-point phonons, permittivity and Born charges with their ground state (10 atoms, 5×5×5 k-mesh, further k-points of its own for the field's response): 31 s on 16 vCPUs (AMD EPYC).", "pydefect, finite-size charge corrections, 7 runs: 2 s each on 4 vCPUs, summing to 14 s.", "Its runs, timed or not, include those on the perfect crystal, and any on an element, but not those behind its hull of competing phases."]}}